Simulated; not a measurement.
{"material": "amorphous In₆₇Ga₁₇Al₁₆ oxide", "nominal_atomic_percent": {"Al": 6.4, "Ga": 6.8, "In": 26.8, "O": 60.0}, "how_its_cells_were_made": "The learned potential PET-MAD-S 1.6 cooled 6 melts of about 100 atoms (starting temperature 3100 to 3700 K) at 67 to 82 K/ps, with its pressure corrected to DFT's, to 45% of their starting temperature, and then to 300 K in a few ps. VASP, in r²SCAN+rVV10 without spin, then relaxed each glass's atoms and volume at 0 K. Springs kept the hot anions from pairing. So fast a quench leaves more disorder than a real glass has, and the composition may really crystallise or unmix.", "cell": "Number 3 of 6. One cell's values scatter about the glass's.", "atoms_in_the_cell": {"Al": 6, "Ga": 7, "In": 27, "O": 60}, "structure": {"method": "A learned potential's quench, last relaxed in r²SCAN+rVV10 by our DFT code.", "cubic_cell_side_angstrom": 10.817, "positions_angstrom": {"Al": [[10.74, 7.12, 1.08], [6.31, 0.67, 0.12], [4.08, 9.17, 6.83], [9.35, 4.48, 2.52], [7.54, 1.27, 6.18], [7.11, 3.47, 0.96]], "Ga": [[10.68, 9.85, 10.23], [2.89, 3.01, 9.7], [4.76, 2.02, 4.84], [8.61, 9.22, 2.4], [3.59, 10.14, 3.04], [1.84, 8.43, 4.9], [7.14, 8.96, 5.33]], "In": [[2.51, 7.36, 9.49], [1.44, 4.39, 1.57], [10.19, 3.06, 5.15], [4.62, 6.59, 5.85], [9.54, 1.87, 0.59], [3.23, 7.26, 2.17], [7.0, 4.6, 5.37], [1.86, 5.21, 4.59], [0.14, 8.07, 7.5], [0.36, 1.62, 8.52], [4.72, 1.38, 8.09], [7.82, 6.35, 0.25], [5.68, 8.42, 0.62], [4.08, 1.83, 1.58], [5.28, 5.04, 2.72], [9.62, 6.84, 4.42], [2.05, 0.75, 5.56], [7.44, 1.04, 3.2], [5.3, 5.28, 9.27], [9.99, 10.52, 5.13], [3.07, 10.45, 10.09], [10.4, 4.84, 9.49], [0.71, 10.53, 2.17], [2.15, 4.93, 7.53], [7.74, 6.78, 7.78], [7.79, 3.19, 8.6], [7.89, 10.08, 8.52]], "O": [[3.65, 1.15, 3.61], [5.93, 0.64, 1.83], [0.76, 9.52, 6.13], [4.97, 6.42, 1.15], [3.44, 4.87, 5.98], [8.88, 4.74, 4.37], [6.0, 6.15, 4.33], [0.77, 4.22, 6.08], [2.81, 0.06, 1.41], [1.29, 3.65, 8.96], [8.14, 10.3, 6.39], [7.47, 1.97, 10.72], [9.05, 8.31, 8.34], [3.07, 7.1, 4.38], [2.37, 1.29, 8.99], [3.26, 7.68, 7.31], [9.8, 6.54, 10.54], [4.47, 3.32, 8.78], [4.19, 10.23, 8.17], [5.65, 8.54, 6.28], [9.75, 0.03, 9.03], [1.26, 9.13, 9.25], [6.09, 5.54, 7.19], [0.28, 3.94, 3.34], [4.68, 8.81, 2.5], [10.05, 6.27, 2.46], [3.29, 5.48, 9.35], [8.84, 5.07, 8.13], [3.65, 1.86, 6.3], [8.16, 7.44, 5.77], [8.82, 1.45, 4.81], [10.57, 8.88, 0.99], [6.49, 7.07, 9.58], [9.66, 2.75, 9.38], [7.35, 9.72, 3.71], [1.6, 6.57, 0.88], [6.2, 0.94, 5.1], [7.85, 3.03, 6.51], [7.67, 5.02, 1.8], [0.68, 0.72, 3.97], [8.4, 2.78, 2.2], [0.86, 6.38, 8.44], [5.43, 3.4, 1.43], [3.01, 5.01, 2.81], [0.41, 0.65, 0.28], [1.94, 9.05, 3.1], [7.65, 8.09, 1.37], [9.89, 8.87, 3.74], [10.31, 4.01, 0.83], [6.75, 9.95, 10.24], [4.7, 1.07, 10.34], [9.09, 0.16, 1.97], [0.63, 6.99, 5.43], [7.01, 4.41, 10.16], [0.22, 1.42, 6.47], [6.88, 1.18, 7.95], [5.65, 3.46, 4.21], [3.69, 8.55, 10.68], [3.25, 9.79, 5.34], [2.61, 3.0, 0.66]]}}, "density": {"method": "The volume that VASP's r²SCAN+rVV10 gave after the learned potential's quench.", "known_error": "It was 4% from the measured density (root mean square) in 45 oxide glasses and dense films.", "g_per_cm3": 6.18}, "thermal_conductivity": {"method": "Calculated by the harmonic theory of Allen and Feldman, in r²SCAN+rVV10 without spin, by our plane-wave PAW DFT code. That relaxed the cell's atoms again at its volume, to 0.003 eV/Å, and found its force constants by perturbation theory, at 500 eV and Γ. They were interpolated to 4×4×4 wavevectors, with the long-ranged forces of the Born charges. A mode's diffusivity sums its couplings to the others by the heat flux, and we gave that sum's delta function a Gaussian's standard deviation of 1.1 meV, which is four spacings of the lower half of the modes. The modes have Bose–Einstein statistics, and the structure is frozen at every temperature. Anharmonicity, the long free paths of sound waves, any electrons' heat and a film's interfaces are left out.", "known_error": "It usually reads low, and it failed its check on films. For about 55 bulk oxide glasses at room temperature, it gave a median 0.8 of the measured value, and 0.65 to 1.1 for eight in ten. About a quarter of those were measured as diffusivities, which we multiplied by our own heat capacities. For 19 oxide and nitride films the median was 0.8 too, but that range was 0.5 to 1.6, and it predicted the changes between one laboratory's films no better than assuming none. In–Zn and In–Ga–Zn oxides read 0.45 to 0.75, and no oxide of Hf or Zr could be checked. Other temperatures are nearly unchecked, and the cold values can be much lower still, as Si₃N₄'s was at 100 K.", "at_300_k_w_per_m_k": 0.76, "along_x_y_and_z_at_300_k_w_per_m_k": [0.749, 0.788, 0.744], "by_temperature_w_per_m_k": {"100 K": 0.414, "150 K": 0.55, "200 K": 0.647, "250 K": 0.714, "300 K": 0.76, "400 K": 0.817, "500 K": 0.848, "600 K": 0.866}}, "dielectric_response": {"method": "Perturbation theory in r²SCAN+rVV10 by our DFT code, on a shifted 2×2×2 mesh, with the ions' part from the harmonic modes at Γ. One soft mode can dominate that part in a cell.", "known_error": "These weren't themselves checked against measurements. In 356 oxide cells both constants were a median 2% above those of a method in VASP, whose static constant erred by about 25% against measured oxides. That one was 1.6 to 1.8 times too high for five of nine films with much La or Zr, and only 0.4 to 0.6 of the four highest measured constants, those of Nb₂O₅, SrTa₂O₆, LaLuO₃ and a bismuth borate.", "electronic_dielectric_constant": 4.11, "static_dielectric_constant": 15.3, "mean_born_charges_e": {"Al": 2.78, "Ga": 2.88, "In": 3.26, "O": -2.08}}, "run_times": ["r²SCAN+rVV10 relaxation, perturbation theory with a field and Allen–Feldman sums in our DFT code (100 atoms): 592 s on 16 vCPUs (AMD EPYC)."]}